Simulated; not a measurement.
{"formula": "Ag4Zn3Ga", "space_group": "P4/mmm", "property": "plasma frequency and Fermi velocity", "method": {"name": "r²SCAN", "program": "The DFT code and BoltzTraP2 26.3.1", "known_error": "In our tests on 28 metals, its plasma frequencies missed the measured ones by 13% in the median and were mostly too high, most of all in the magnets Fe and FeSn, at 1.7 and 2.6 times the measured."}, "notes": ["BoltzTraP2 interpolated the bands from 2640 irreducible k-points. The sums over the Fermi surface are at 300 K, without spin–orbit coupling. The plasma frequency is Drude's, unscreened. All electrons are taken to have one mean free path λ, which isn't calculated. Correlations that make electrons heavier are left out."], "values": {"plasma_frequency_eV": 8.07, "rms_fermi_velocity_1e5_m_per_s": 13.3, "resistivity_times_mean_free_path_1e-16_ohm_m2": 10.4, "lowest_plasma_frequency_eV": 7.56, "highest_plasma_frequency_eV": 8.31, "resistivity_times_mean_free_path_along_best_axis_1e-16_ohm_m2": 9.85, "resistivity_times_mean_free_path_along_worst_axis_1e-16_ohm_m2": 11.9}, "structure": {"cell": {"a": 3.074, "c": 13.43}, "sites": [["Ag", "2g", 0, 0, 0.1222], ["Ag", "2g", 0, 0, 0.3662], ["Zn", "1c", 0.5, 0.5, 0], ["Zn", "2h", 0.5, 0.5, 0.2427], ["Ga", "1d", 0.5, 0.5, 0.5]], "relaxed_in": "r²SCAN", "starting_structure": "a calculated one from the Alexandria database"}, "ground_state": {"method": "r²SCAN", "program": "dft", "energy_above_hull_meV_per_atom": 44, "magnetic_order": "none"}, "notes_on_the_results": {"notes": ["The plasma frequency is 8.31 eV in the ab plane and 7.56 along c, with a root mean square of 8.07. On their own k-mesh, these sums have 0.22 states per eV and atom at the Fermi level.", "The resistivity times λ is 9.85 × 10⁻¹⁶ Ω m² in the ab plane and 11.9 along c, with a harmonic mean of 10.4."]}, "run_times": {"this_property": ["r²SCAN single point with band energies, 2 runs (8 atoms, 324 k-points): 14 s (bands at 77 k-points) and 15 s (bands at 180 k-points) on 4 vCPUs (AMD EPYC).", "r²SCAN single point with band energies, 10 runs (8 atoms, 324 k-points): from 7 s (bands at 506 k-points) to 16 s (bands at 880 k-points) on 16 vCPUs (AMD EPYC), summing to 2.1 min.", "BoltzTraP2, band interpolation and Boltzmann transport, 5 runs (8 atoms, 6 bands): from 11 s (180 irreducible k-points) to 58 s (2,640 irreducible k-points) on 4 vCPUs (AMD EPYC), summing to 1.9 min.", "Together these used 43 vCPU-minutes."]}}